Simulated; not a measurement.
{"formula": "TiNbPd2", "space_group": "P4/mmm", "property": "optical response and colour of a metal", "method": {"name": "r²SCAN", "program": "dft", "known_error": "In our tests on 21 metals, its reflectance near 633 nm missed the measured one by 4 percentage points in the median, but by 19 to 28 in copper, TiN and AuAl₂, and in an earlier test by 38 in VN."}, "notes": ["The spectrum is that of independent particles, without local fields or spin–orbit coupling. The free electrons' damping isn't calculated, but taken as 0.1 eV. The transitions between bands are smeared by 0.1 eV, and their lifetimes, which would smooth peaks and dips, are left out.", "A reflectance is a flat surface's at normal incidence, and the colour is that of its mirror reflection in daylight. They and ε are means over polarisations. The film is free-standing and has that mean ε, and the sunlight is AM1.5G. The sphere is far smaller than the wavelength, and a value for a range is a mean over photon energy. The dip is the lowest clear local minimum from 390 to 750 nm, and its place is only rough.", "The lowest plasmon is taken as the first energy at which ε₁ rises through zero with an ε₂ under 2, or under 5 if that zero is sharp. The strongest peak of energy loss can lie far higher. Over 8 eV ε₁ often grazes zero, so the plasmon can be many eV wide, and another zero could have counted. Its energy hasn't been tested against measurement."], "structure": {"cell": {"a": 3.951, "c": 4.018}, "sites": [["Ti", "1a", 0, 0, 0], ["Nb", "1c", 0.5, 0.5, 0], ["Pd", "2e", 0, 0.5, 0.5]], "relaxed_in": "r²SCAN", "starting_structure": "a calculated one from the Alexandria database"}, "values": {"unscreened_plasma_energy_of_free_electrons_eV": 6.03, "least_unscreened_plasma_energy_over_polarisations_eV": 5.67, "polarisation_of_plasmon_and_onset": "along c", "lowest_plasmon_eV": 8.65, "interband_onset_eV": null, "reflectance_percent": {"450 nm": 50, "550 nm": 57, "633 nm": 65, "650 nm": 66}, "permittivity_at_633_nm": {"ε1": -12, "ε2": 17}, "dip_in_reflectance": {"wavelength_nm": 410, "reflectance_percent": 47}, "interband_ε2": {"0.5 eV": 88, "0.75 eV": 56, "1 eV": 40, "1.25 eV": 35, "1.5 eV": 30, "2 eV": 16, "3 eV": 13, "5 eV": 11}, "plasmonic_quality_−ε1/ε2_at_633_nm": 0.69, "colour_CIELAB": {"L*": 81, "a*": 4, "b*": 8, "C*": 9}, "sunlight_absorbed_by_an_opaque_piece_percent": 33, "daylight_through_a_10_nm_film_percent": 29, "width_of_hyperbolic_range_eV": 0.0, "absorption_of_a_small_sphere_in_water_um2_per_um3": {"400 to 700 nm": 17, "700 to 1350 nm": 4.1}, "mean_interband_ε2_from_800_to_2500_nm": 47}, "ground_state": {"method": "r²SCAN", "program": "dft", "energy_above_hull_meV_per_atom": 110, "magnetic_order": "none"}, "notes_on_the_results": {"notes": ["The free electrons' plasma energy is 6.03 eV (5.7 across c and 6.7 along c). The plasmon is given for light polarised along c, where the crystal conducts best. That polarisation's ε₁ first rises through zero at 2.36 eV, but with an ε₂ of 11 that is too damped to count as a plasmon. The lowest zero that is sharp, or has little loss, is the plasmon at 8.65 eV.", "For light polarised along c, the ε₂ of the transitions between bands is already over 1 at 0.3 eV, the lowest energy that is looked at, so no onset is given. A clear window, in which it stays under 1 just above the plasmon, is looked for only where the plasmon lies under 5 eV.", "At 633 nm, by axis, ε is −16 + 19i across c and −3.1 + 12i along c. Depending on the polarisation, it reflects 72% across c and 51% along c, a contrast of 20 points by the unrounded values.", "The absorption of a small sphere of it in water has no strong, clear peak between 0.5 and 5 eV, but rises to 52 μm² per μm³ by 5 eV. The sphere's plasmon needs ε₁ near −3.5 and a small ε₂.", "From 2.36 eV to 4.61 eV, ε₁ is negative for one polarisation and positive for another. But to count as hyperbolic it has to be larger in size than ε₂ in both, and no such range is 0.05 eV wide. Within that stretch it comes nearest at 3.52 eV, where ε is −3.9 + 14i across c and 4.2 + 9.2i along c."]}, "run_times": {"this_property": ["r²SCAN single point with independent-particle optics (4 atoms, 896 k-points, 448-point k-mesh for the optics, 72 bands, k·p interpolation between the k-points): 47 s on 4 vCPUs (Intel Xeon)."]}}